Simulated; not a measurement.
{"formula": "Rb2(H6TeO6)(SO4)", "space_group": "P2_1/c", "property": "orbital make-up of the electronic states", "method": {"name": "r²SCAN, with Löwdin's projections of the states", "program": "our DFT code", "known_error": "In our tests on 61 crystals, our DFT code and VASP agreed within 0.05 eV on a centre and 1 point on a share nine times in ten, but another choice of orbitals often changes a share by 10 to 60% of itself, and typically moves a centre by 0.1 eV, or by 0.3 for an early metal's d and 0.7 for a metal's p."}, "notes": ["Our DFT code projects the states on free atoms' orbitals, made orthogonal by Löwdin's method, and our own script averages over energy, so counts and shares are approximate.", "A shell's centre is the mean energy of the middle 80% of its filled states, over all its element's atoms, and its marks are the means around their 10% and 90% points. Its count includes its share of the bonds, so a formally empty shell has one too.", "What a shell has below the lowest energy that is counted, as in the 2s bands of N, O and F, is left out, so its count can be short.", "Energies are from the valence-band top, and states are counted down to −12 eV, or −17 for Rb 4p and Te 5s. A shell may have gaps between its marks, so its centre is a mean and needn't be a level. Weight in a distant band can pull a mark far out, and the centre too.", "The shares of the highest filled and the lowest empty state are means over any states that are degenerate with them. Those within 0.3 eV can differ, since a flatter band nearby can outweigh that state.", "The rest of the states lies in shells that aren't named, such as most elements' outer s, or in no orbital, as between the atoms. Most metals' empty p shells aren't projected on, so their neighbours' counts and shares take in part of that weight.", "These states are calculated without spin–orbit coupling, which would split Rb 4p and Te 5p.", "The remaining notes are on the crystal's structure and ground state.", "The gap in r²SCAN is typically 20 to 30% too narrow, by our tests."], "caution": "The crystal's structure or ground state is in some doubt; see the notes after the results.", "structure": {"cell": {"a": 13.617, "b": 6.647, "c": 11.465, "beta": 107.22}, "sites": [["Rb", "4e", 0.1402, 0.0032, 0.4033], ["Rb", "4e", 0.3588, 0.0198, 0.1587], ["H", "4e", 0.0799, 0.0053, 0.8302], ["H", "4e", 0.1067, 0.7448, 0.1371], ["H", "4e", 0.1369, 0.206, 0.1349], ["H", "4e", 0.3602, 0.2412, 0.4143], ["H", "4e", 0.3951, 0.5633, 0.1369], ["H", "4e", 0.4229, 0.6778, 0.4051], ["Te", "2a", 0, 0, 0], ["Te", "2d", 0.5, 0, 0.5], ["S", "4e", 0.252, 0.5108, 0.2671], ["O", "4e", 0.0334, 0.5872, 0.3559], ["O", "4e", 0.0415, 0.7382, 0.0693], ["O", "4e", 0.1358, 0.1112, 0.0682], ["O", "4e", 0.1634, 0.1242, 0.763], ["O", "4e", 0.2176, 0.7225, 0.2489], ["O", "4e", 0.2962, 0.0529, 0.6697], ["O", "4e", 0.33, 0.0078, 0.8893], ["O", "4e", 0.3624, 0.0926, 0.4182], ["O", "4e", 0.4502, 0.6416, 0.1173], ["O", "4e", 0.4779, 0.7327, 0.8956]], "relaxed_in": "r²SCAN", "starting_structure": "a calculated one from the Materials Project"}, "values": {"filled_shells": {"Rb 4p": {"electrons_per_atom": 6.0, "centre_eV": -8.04, "lower_mark_eV": -8.2, "upper_mark_eV": -7.7}, "H 1s": {"electrons_per_atom": 0.3, "centre_eV": -6.3, "lower_mark_eV": -9.4, "upper_mark_eV": -3.3}, "Te 5s": {"electrons_per_atom": 0.8, "centre_eV": -10.51, "lower_mark_eV": -10.6, "upper_mark_eV": -8.2}, "Te 5p": {"electrons_per_atom": 1.4, "centre_eV": -6.09, "lower_mark_eV": -7.3, "upper_mark_eV": -3.1}, "S 3p": {"electrons_per_atom": 1.2, "centre_eV": -5.54, "lower_mark_eV": -6.7, "upper_mark_eV": -3.7}, "O 2p": {"electrons_per_atom": 5.0, "centre_eV": -2.67, "lower_mark_eV": -6.7, "upper_mark_eV": -0.3}}, "shares_within_0.3_eV_of_the_valence_band_top_percent": {"O 2p": 99, "the rest": 1}, "shares_within_0.3_eV_of_the_conduction_band_bottom_percent": {"O 2p": 41, "Te 5s": 29, "H 1s": 4, "the rest": 26}, "shares_of_the_highest_filled_state_percent": {"O 2p": 99, "the rest": 1}, "shares_of_the_lowest_empty_state_percent": {"O 2p": 36, "Te 5s": 26, "H 1s": 4, "the rest": 34}}, "ground_state": {"method": "r²SCAN", "program": "our DFT code", "energy_above_hull_meV_per_atom": 0, "magnetic_order": "none"}, "notes_on_the_results": {"notes": ["The highest energy at which Rb 4p holds most of the states is −7.79 eV, and the next band begins 0.45 eV above that.", "The remaining notes are on the crystal's structure and ground state.", "Learned potentials relaxed some other structures of this formula and put them higher, and DFT didn't calculate them, so one may still be lower."]}, "run_times": {"this_property": ["Our DFT code, r²SCAN single point with density of states (80 atoms, 36 k-points, 225-point k-mesh for the density of states): 4.2 min on 16 vCPUs (AMD EPYC)."]}}